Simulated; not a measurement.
{"property": "binding of a point defect to a dislocation", "host": "InP", "host_structure": "zinc-blende", "dislocation": "30° Shockley partial", "burgers_vector": "1/6⟨112⟩, 2.41 Å long", "line": "⟨110⟩", "glide_plane": "{111}", "core": "P core", "form": "glide set, with its core atoms paired along the line", "defect": "Be in place of In", "series": ["Substitutes for In, and its vacancy, at the 30° Shockley partial (P core) in InP, by defect", "Be in place of In at the dislocations of InP, by dislocation"], "definition": "The defect's energy in the perfect crystal less that at its best place found at the core, each over the same cell without it, so that a positive value means attraction. The defect is defined by the atoms added and removed, and may take any shape. The main value has the Fermi level at the middle of each method's own gap, and on each side the charge that HSE06 makes stable there, among those found. The cores' own bands keep their filling.", "cell": "A periodic cell of 576 atoms, 16.7 Å long along the line, has two straight dislocations of opposite sign, joined by a ribbon of intrinsic stacking fault. Each lies 20 Å from the nearest other, and the cell was strained to cancel its mean stress, except along the line. The two cores are chemically unlike, and can carry opposite charges, which shifts each one's electrostatic potential. One dislocation takes the defect.", "method": "Plane-wave PAW DFT in our DFT code, at 0 K, with no vibrations or spin–orbit coupling. Every run has a cutoff of 330 eV (the middle of its fade, and below the program's default for many elements) and Gaussian smearing of 0.01 eV. r²SCAN relaxed the structures, at its own lattice. The values in HSE06 and a dielectric-dependent r²SCAN hybrid (10.3% exact exchange, which is 1/ε∞ in r²SCAN) are single points on those. Each supercell's energy follows our DFT code's search for lower electronic states, magnetic ones included. The reference is a perfect supercell of 576 atoms with the same length along the line. Forces are under 0.02 eV/Å, at the k-point (¼, ¼, ¼). Charged cells have Kumagai and Oba's correction, with r²SCAN's static permittivity (a mean of 12.7), and the two cells are aligned by the potential at the atoms farthest from the cores. A charge counts only where our own test finds its carriers bound to the defect, and not spread through the cell or along a core. A carrier that only a hybrid's own relaxation would trap is missed.", "search": "At the core the learned potential PET-MAD made 67 relaxations, from unlike sites and from random leaps. At each charge of the main search another learned potential relaxed 47 starts. DFT relaxed 12 structures: the lowest of those and some sites picked for their strain or bonding, and at other charges its own lowest and some with a bond opened. The perfect crystal was searched likewise, with 3 in DFT.", "known_errors": "This kind of calculation missed its small check against measurements. In Si, r²SCAN binds neutral O 44% and neutral B 90% more strongly than measured, and neutral Au 53% more weakly, though measurements average over sites. A weaker check of sites, mostly against images of nitride alloys, passed with 9 of 10: in eight cases in GaN, AlN and diamond (four from one experiment) r²SCAN puts the solute on the observed side of the core, as its size alone would, and in GaN it picks the dislocation that gathers more Al, but not the one that gathers more Mg. Binding energies in other hosts, and the charge levels, are unchecked. In 15 repeats, a cell with 1.8 times the atoms changed r²SCAN's binding by 0.025 eV (3%) on average, and by up to 0.08 eV (20%) for a charged dopant in GaAs. In 5, a longer line changed it by 0.016 eV (1%) on average. In 29 random cases, two searches from different seeds, one twice as wide and neither with exchanges of atoms, gave main values within 0.05 eV in 25. For a vacancy and an interstitial in SiC they differed by 0.6 and 0.7 eV (19 and 66%). In 6 cases the energy at some charge differed by over 0.1 eV, so the other charges and the levels are less sure. On 67 bindings in 14 semiconductors, r²SCAN in VASP differed by 0.024 eV (2%) on average, and at most by 0.18 eV (43%), for Cu in InP. That leaves out five in which VASP ended in another spin state, and those in which it gave no value. In 58 tests of r²SCAN, PBEsol and RPBE on small cells, these settings gave forces within 0.5% of those at 600 eV with the default cores.", "doubts": ["A charged defect's binding here includes the electrostatic potential of a charged line, which depends on the distance to the other core, and in a real crystal on its screening."], "charge": {"at_the_core": -1, "in_the_perfect_crystal": -1}, "binding_energy_eV": {"r²SCAN": 0.28, "HSE06": 0.3, "dielectric-dependent r²SCAN hybrid": 0.29}, "agreement": "All find attraction. They span 0.02 eV, or 7% of their mean size.", "by_charge": {"+1": {"r²SCAN at the core": "changes the other dislocation's bonds, probably by passing carriers to it", "r²SCAN in the perfect crystal": "leaves holes in a band"}, "0": {"r²SCAN at the core": "leaves holes in a band", "r²SCAN in the perfect crystal": "leaves holes in a band"}, "−1": {"r²SCAN at the core": "4 P at 2.19–2.26 Å, 0.0 μB", "r²SCAN in the perfect crystal": "4 P at 2.26 Å, 0.0 μB", "binding_eV": {"r²SCAN": 0.28, "HSE06": 0.3}}}, "charge_levels": {"about": "Transitions between the charges that count, in eV above the perfect crystal's valence edge, so with no shallow, hydrogen-like ones. HSE06 has only the charges that r²SCAN makes stable in or near its gap, at the core or in the crystal. The core's are given only within the window in which the clean core stays neutral, as judged by the clean array's bands and by opening a bond to trap two carriers.", "r²SCAN": {"crystal's_gap": 1.03, "in_the_perfect_crystal": "none found", "window": [0.49, 0.99], "at_the_core": "none found", "binding_eV_with_the_Fermi_level_at_the_window's_ends": [0.28, 0.28]}, "HSE06": {"crystal's_gap": 1.36, "in_the_perfect_crystal": "none found", "window": [0.55, 1.29], "at_the_core": "none found", "binding_eV_with_the_Fermi_level_at_the_window's_ends": [0.3, 0.3]}}, "by_place": {"about": "r²SCAN's binding at each unlike place that it relaxed, with the charge −1 there and in the perfect crystal.", "columns": ["x from the core's middle (Å)", "y", "the clean site's volume (% over the crystal's)", "nearest atoms", "binding (eV)"], "rows": [[1.0, -6.4, -2.6, "4 P at 2.19–2.26 Å", 0.28], [-0.3, -3.0, 1.2, "4 P at 2.16–2.37 Å", 0.25], [2.0, 0.5, 0.2, "4 P at 2.20–2.35 Å", 0.24], [3.4, -3.0, -1.1, "4 P at 2.23–2.27 Å", 0.18], [-9.3, 10.8, 0.1, "4 P at 2.26–2.27 Å", -0.02, "between the dislocations"], [2.0, 0.5, 9.8, "4 P at 2.22–2.47 Å", -0.07]]}, "structures_in_r²SCAN": {"about": "Of the main states. Atoms are given in Å from the guest, with z along the line, and at the core y normal to {111}. The crystal's nearest neighbours are 2.56 Å apart. A Löwdin charge depends on its basis, and suits only a comparison of the two places.", "clean_core": {"period_ang": 8.35, "in_8.35_ang_of_line": {"rings_of_3_4_5_or_7_atoms": {"5": 3}, "atoms_without_their_four_usual_neighbours": {"P bonded to 3 In and 1 P": 2}}, "shortest_and_longest_bonds_ang": {"In–P": [2.51, 2.68], "P–P": [2.24, 2.24]}, "least_and_greatest_bond_angle_deg": [89, 127]}, "at_the_core": {"ang_from_the_core's_middle": 6.5, "side": "the extra half-plane's (compressed)", "clean_site's_Voronoi_volume_percent_over_the_crystal's": -2.6, "clean_site's_neighbours": {"P": 4}, "electron's_potential_energy_at_the_clean_site_over_the_far_atoms'_eV": 0.01, "nearest_atoms": "4 P at 2.19–2.26 Å", "ang_off_its_site": 0.07, "host_atoms_that_moved_over_0.3_bonds": 0, "Lowdin_charge_e": 1.38, "moment_added_to_the_cell_muB": 0.0, "charge_correction_eV": 0.05, "atoms": ["Be 0.00 0.00 0.00", "P 0.04 2.19 -0.01", "P 1.03 -0.66 1.85", "P -2.15 -0.67 0.11", "P 1.04 -0.66 -1.90", "In 3.47 0.08 1.91", "In 1.18 -3.20 2.02", "In -2.38 -3.21 0.08", "In -1.17 3.31 1.92", "In -1.21 3.31 -1.89", "In 1.18 -3.20 -2.11", "In -3.55 0.03 -1.88", "In -0.03 0.12 4.06", "In -0.03 0.12 -4.08", "In 2.28 3.39 -0.20", "In 3.47 0.08 -2.21", "In -3.54 0.05 2.13"]}, "in_the_perfect_crystal": {"nearest_atoms": "4 P at 2.26 Å", "ang_off_its_site": 0.0, "host_atoms_that_moved_over_0.3_bonds": 0, "Lowdin_charge_e": 1.37, "moment_added_to_the_cell_muB": 0.0, "charge_correction_eV": 0.05, "atoms": ["Be 0.00 0.00 0.00", "P -2.13 -0.75 0.00", "P 0.00 2.26 0.00", "P 1.07 -0.75 -1.85", "P 1.06 -0.75 1.85", "In -3.52 -0.01 -2.01", "In -1.16 3.33 -2.01", "In -3.52 -0.02 2.02", "In -1.16 3.33 2.02", "In -2.36 -3.30 0.00", "In 1.18 -3.30 -2.05", "In 2.33 3.33 0.00", "In 1.18 -3.30 2.05", "In 3.51 -0.01 -2.05", "In 3.51 -0.01 2.05", "In 0.03 -0.02 -4.07", "In 0.03 -0.02 4.07"]}}, "run_times": ["r²SCAN relaxation of the host alone in the dipole's cell, with a search for lower electronic states, in our DFT code (576 atoms): 53 s on one H100.", "a search of a defect's sites and shapes, with the learned potential PET-MAD, 2 runs (576 atoms): 134 to 157 s each on 16 vCPUs (Intel Xeon).", "r²SCAN relaxation of the defect in the dipole's cell, with a search for lower electronic states, in our DFT code, 12 runs (576 atoms): 50 to 358 s each on one H200.", "relaxations with a learned potential, and not DFT, 6 runs (576 atoms): 4 to 7 s each on one shared H100.", "HSE06 single point of the defect in the dipole's cell, with a search for lower electronic states, in our DFT code (576 atoms): 114 s on one H200.", "HSE06 single point of the host alone in the dipole's cell, with a search for lower electronic states, in our DFT code (576 atoms): 116 s on one H100.", "r²SCAN relaxation of carriers that the clean core traps, in the dipole's cell, with a search for lower electronic states, in our DFT code, 2 runs (576 atoms): 64 to 370 s each on one H200.", "HSE06 single point of carriers that the clean core traps, in the dipole's cell, with a search for lower electronic states, in our DFT code (576 atoms): 123 s on one H100.", "dielectric-dependent r²SCAN hybrid single point of the defect in the dipole's cell, with a search for lower electronic states, in our DFT code (576 atoms): 149 s on one H200.", "dielectric-dependent r²SCAN hybrid single point of the host alone in the dipole's cell, with a search for lower electronic states, in our DFT code (576 atoms): 146 s on one H200.", "r²SCAN relaxation of the host alone in the perfect supercell, with a search for lower electronic states, in our DFT code (576 atoms): 46 s on one H100.", "r²SCAN relaxation of the defect in the perfect supercell, with a search for lower electronic states, in our DFT code, 3 runs (576 atoms): 55 to 106 s each on one H200.", "HSE06 single point of the defect in the perfect supercell, with a search for lower electronic states, in our DFT code (576 atoms): 114 s on one H200.", "HSE06 single point of the host alone in the perfect supercell, with a search for lower electronic states, in our DFT code (576 atoms): 111 s on one H200.", "dielectric-dependent r²SCAN hybrid single point of the defect in the perfect supercell, with a search for lower electronic states, in our DFT code (576 atoms): 148 s on one H200.", "dielectric-dependent r²SCAN hybrid single point of the host alone in the perfect supercell, with a search for lower electronic states, in our DFT code (576 atoms): 148 s on one H200."]}